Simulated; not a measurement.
{"formula": "MnGeO2", "space_group": "P2_1", "property": "one free layer's structure and bands, and the energy to peel it off the crystal", "method": {"name": "r²SCAN+U+rVV10 (U = 1.7 eV on Mn), with HSE06 for the gap that is marked so", "program": "dft", "known_error": "Layers with moments or a Hubbard U are all but untested against measurement, and in our tests of r²SCAN+rVV10 on others its exfoliation energies lay within the wide scatter of measurements for three crystals and 35% under the one measurement for a fourth, the gaps of 11 monolayers were on average a fifth narrower than tunnelling spectra give on a substrate (which itself narrows them), and the ionisation energies of three dichalcogenides were within 0.15 eV of the usual values on a substrate, so that with the narrow gaps their affinities came out 0.4 to 0.6 eV too large, while wide-gap BN's ionisation energy was 1.5 eV too small. Those tests were all without HSE06."}, "notes": ["The gap is called direct or indirect in the zone of the layer's magnetic cell.", "X lies along the layer's a, and Y along its b.", "The layer's gap and levels depend on the Hubbard U, and on the program: in our tests on three such layers, two programs' gaps differed by 0.03 to 0.5 eV.", "The layer's values leave out spin–orbit coupling.", "The free layer keeps the order of spins that it has within the crystal, and no other was tried.", "The layer was relaxed with about 14 Å of vacuum between its images, keeping its symmetry, and wasn't tested for distortions or unstable vibrations. Its cell is converged to about 0.3% by its stress, with any steps made between relaxations in fixed cells.", "The space group and the ground state are the bulk crystal's, as are the sizes of the errors in the later notes, though their warnings about the method hold for the layer too.", "The remaining notes are on the crystal's structure and ground state.", "In our tests on oxides, the gap in r²SCAN with a U missed measured ones by 0.5 eV on average, and was about as often too wide as too narrow.", "r²SCAN+U+rVV10 can choose the wrong magnetic order, or give one to a crystal that really has none."], "caution": "Some of these results are doubtful; see the notes after them.", "values": {"exfoliation_energy_meV_per_Å2": 37.8, "exfoliation_energy_meV_per_atom": 66, "layer_band_gap_eV": 2.3, "layer_gap_is_direct": false, "layer_least_direct_gap_eV": 2.46, "layer_valence_top_at": "X", "layer_conduction_bottom_at": "Γ", "layer_band_gap_hse06_eV": 2.94, "layer_ionisation_energy_eV": 5.95, "layer_electron_affinity_eV": 3.65, "layer_magnetic_order": "antiferromagnetic", "layer_thickness_between_outermost_nuclei_Å": 5.61, "layer_strain_when_freed_percent": {"least": 0.6, "greatest": 0.7}, "layer_spacing_in_the_crystal_Å": 7.42, "shortest_contact_between_layers_Å": 2.75}, "structure": {"free_layer": {"layer_group_in_its_standard_setting": "pm2_1n", "cell": {"a": 4.697, "b": 6.038, "gamma": 90.0}, "columns": ["element", "x", "y", "height_Å", "moment_within_its_sphere_μB"], "atoms": [["Mn", 0.5089, 0.0, -1.162, -4.03], ["Mn", 0.5089, 0.5, -1.162, 4.03], ["Mn", 0.0089, 0.25, 1.162, -4.03], ["Mn", 0.0089, 0.75, 1.162, 4.03], ["Ge", 0.9915, 0.25, -2.171, 0.0], ["Ge", 0.9915, 0.75, -2.171, 0.0], ["Ge", 0.4915, 0.0, 2.171, 0.0], ["Ge", 0.4915, 0.5, 2.171, 0.0], ["O", 0.1859, 0.0, -2.803, 0.01], ["O", 0.1859, 0.5, -2.803, -0.01], ["O", 0.2238, 0.25, -0.638, -0.02], ["O", 0.2238, 0.75, -0.638, 0.02], ["O", 0.7238, 0.0, 0.638, -0.02], ["O", 0.7238, 0.5, 0.638, 0.02], ["O", 0.6859, 0.25, 2.803, 0.01], ["O", 0.6859, 0.75, 2.803, -0.01]], "relaxed_in": "r²SCAN+U+rVV10 (U = 1.7 eV on Mn)"}, "bulk_crystal": {"cell": {"a": 3, "b": 4.663, "c": 7.418, "beta": 90.07}, "sites": [["Mn", "2a", 0.2473, 0, 0.3457], ["Ge", "2a", 0.2493, 0.0314, 0.7955], ["O", "2a", 0.2495, 0.787, 0.5918], ["O", "2a", 0.2506, 0.3343, 0.1129]], "relaxed_in": "r²SCAN+U+rVV10 (U = 1.7 eV on Mn)", "starting_structure": "a calculated one from the Alexandria database"}}, "ground_state": {"method": "r²SCAN+U+rVV10", "program": "dft", "energy_above_hull_meV_per_atom": 197, "magnetic_order": "antiferromagnetic"}, "notes_on_the_results": {"notes": ["Where the edges lie is less sure than the gap, since other valleys may come close.", "In HSE06, by the DFT code, at the same positions and without spin–orbit coupling, the layer's gap is 2.94 eV. The crystal's gap in HSE06 is 2.32 eV.", "The cell given is the layer's magnetic one, with 2 times the area of its chemical cell.", "The shortest contact between the crystal's layers is Ge–O, which may be partly a chemical bond, unlike those in the van der Waals crystals of our tests.", "The remaining notes are on the crystal's structure and ground state.", "The crystal's structure is within 0.1 Å of space group Pmn2_1.", "The crystal's relaxation began in space group Cmc2_1 with 8 atoms in the primitive cell, and didn't keep that symmetry."]}, "run_times": {"this_property": ["r²SCAN+U+rVV10 single point, 8 runs (16 atoms, spin-polarised): from 9 s (20 k-points, cell with vacuum) to 17 s (80 k-points) on 16 vCPUs, summing to 1.7 min.", "r²SCAN+U+rVV10 relaxation in a fixed cell, 4 runs (16 atoms, 20 k-points, spin-polarised, cell with vacuum): from 12 s (5 steps) to 19 s (6 steps) on 16 vCPUs (AMD EPYC), summing to 60 s.", "r²SCAN+U+rVV10 single point with band energies, 3 runs (16 atoms, 20 k-points, spin-polarised, cell with vacuum): from 14 s (bands at 10 k-points) to 34 s (bands at 53 k-points) on 16 vCPUs (AMD EPYC), summing to 66 s.", "HSE06 single point with band energies, 2 runs (16 atoms, spin-polarised): 42 s (18 k-points, bands at 3 k-points) and 56 s (36 k-points, bands at 4 k-points) on 16 vCPUs (AMD EPYC).", "Together these used 87 vCPU-minutes."]}}